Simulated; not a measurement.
{"formula": "MnBO3", "space_group": "R-3", "property": "magnetic ground state among collinear orders", "method": {"name": "r²SCAN+U (U = 1.7 eV on Mn)", "program": "dft", "known_error": "On oxides and halides with a U in our tests, it told rightly whether a magnet has a net moment or is an antiferromagnet in 158 of 184, missed measured ordered moments by 0.3 μB on average, and gave an order to 10 of 11 that really have none. Its competing phases and elements may have used any of our builds. Put on one zero, their energies agreed within 0.13 meV per atom in nine of ten, but about one magnetic run in fifty ended in another state."}, "notes": ["The moments are spins alone, and a site's is that within a sphere whose radius is about 0.4 of its atom's shortest bond.", "A label such as Mn1 counts that element's sites, in the structure's order.", "In our tests on oxides of divalent Mn or Ni, the gap in r²SCAN with a U was mostly too narrow, by up to 1.8 eV."], "caution": "Some of these results are doubtful; see the notes after them.", "values": {"magnetic_order": "ferromagnetic", "kind_of_order_is_decided_in_this_method": true, "net_moment_μB_per_formula_unit": 4.0, "magnetisation_T": 1.02, "site_moments_μB": {"Mn1": 4.21, "Mn2": 2.92}, "list_of_orders": [{"order": "parallel spins", "energy_meV_per_magnetic_atom": 0}, {"order": "spins opposed in 1/6 of the Mn1–Mn2 pairs at 3.64 Å and 1/3 of the Mn1–Mn1 pairs at 4.64 Å", "energy_meV_per_magnetic_atom": 12.6}, {"order": "spins opposed in half of the Mn1–Mn2 pairs at 3.64 Å and none of the Mn1–Mn1 pairs at 4.64 Å", "energy_meV_per_magnetic_atom": 24}, {"order": "spins opposed in 1/3 of the Mn1–Mn2 pairs at 3.64 Å and 2/3 of the Mn1–Mn1 pairs at 4.64 Å", "energy_meV_per_magnetic_atom": 26}, {"order": "spins opposed in all of the Mn1–Mn2 pairs at 3.64 Å and none of the Mn1–Mn1 pairs at 4.64 Å", "energy_meV_per_magnetic_atom": 50}]}, "structure": {"cell": {"a": 4.635, "c": 14.778}, "sites": [["Mn", "3a", 0, 0, 0], ["Mn", "3b", 0, 0, 0.5], ["B", "6c", 0, 0, 0.2407], ["O", "18f", 0.0238, 0.308, 0.2434]], "relaxed_in": "r²SCAN+U (U = 1.7 eV on Mn)", "starting_structure": "a calculated one from the Open Quantum Materials Database"}, "ground_state": {"method": "r²SCAN+U", "program": "dft", "energy_above_hull_meV_per_atom": 14}, "notes_on_the_results": {"notes": ["By their coarse meshes of k-points, the list's energies can be several meV off.", "The crystal lies 14 meV per atom above another structure of this formula, one from the Materials Project in space group C2/c.", "This is the lowest state found from seven collinear starts. The list's distances and energies, per Mn, are from rougher runs with fewer k-points, on the structure relaxed from parallel spins. An order that turns over less often, as with two layers up and two down, or unevenly, as with one spin in four, lies closer to parallel spins, at +12.6 meV per Mn in the rougher runs, but isn't counted as the best other state. At least one more order whose period is longer than the shortest in its direction lies closer too, and isn't counted either. The list leaves out further states, from +30 up."]}}